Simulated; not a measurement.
{"formula": "K3MnF6", "space_group": "P2_1/c", "property": "band gap", "method": {"name": "HSE06, without phonons or spin–orbit coupling", "program": "dft", "known_error": "In our tests on 44 magnetic insulators of 3d metals, HSE06 missed the measured gap, mostly an edge of absorption, by 0.7 eV on average, and was usually too wide."}, "notes": ["Those differ slightly, which adds to the error of any difference between the runs, and can by itself fail a check.", "The least direct gap is taken within one spin.", "HSE06's band edges were sought on its k-mesh, at points where the ground state's bands lie at or near their edges, and where its own levels pointed to a narrower gap. So a place that symmetry doesn't fix is usually taken from those bands, and is only rough.", "Excitations within a partly filled d shell can absorb light far below this gap.", "Coordinates of k are in the reciprocal axes of the conventional cell.", "The remaining notes are on the crystal's structure and ground state.", "r²SCAN+U can choose the wrong magnetic order, or give one to a crystal that really has none."], "caution": "The crystal's structure or ground state is in some doubt; see the notes after the results.", "values": {"band_gap_eV": 3.55, "gap_type": "indirect", "valence_top_at": "zone-boundary point k = (0.5, 0, −1)", "conduction_bottom_at": "Γ", "least_direct_gap_eV": 3.62, "least_direct_gap_at": "near k = (0.25, 0.2, −0.25)", "sizes_of_the_largest_moments_within_atomic_spheres_μB": {"Mn": 3.3}}, "structure": {"cell": {"a": 6.066, "b": 6.388, "c": 10.493, "beta": 125.86}, "sites": [["K", "2a", 0, 0, 0], ["K", "4e", 0.267, 0.0536, 0.7481], ["Mn", "2d", 0.5, 0, 0.5], ["F", "4e", 0.2, 0.0433, 0.2932], ["F", "4e", 0.2848, 0.6692, 0.0358], ["F", "4e", 0.3897, 0.236, 0.0679]], "relaxed_in": "r²SCAN+U (U = 1.7 eV on Mn)", "starting_structure": "a guess, made by putting other elements into a known structure and scaling its cell"}, "ground_state": {"method": "r²SCAN+U", "program": "dft", "energy_above_hull_meV_per_atom": 0, "band_gap_eV": 1.71, "magnetic_order": "ferromagnetic", "kind_of_order_is_decided_in_this_method": false}, "notes_on_the_results": {"notes": ["Both edges belong to the majority spin.", "The remaining notes are on the crystal's structure and ground state.", "Learned potentials relaxed some other structures of this formula and put them higher, and DFT didn't calculate them, so one may still be lower.", "The magnetic order is undecided, since the lowest states are too close to rank with confidence.", "The search for the ground state also went on from the structure and moments of another calculation of this crystal, which had ended lower than its usual starts, and whose times aren't counted here. That calculation began from its own structure, in space group P2_1/c, which may have been a measured one."]}, "run_times": {"this_property": ["HSE06 single point with band energies (20 atoms, 24 k-points, bands at 7 k-points, spin-polarised): 65 s on 16 vCPUs (Intel Xeon).", "PBEsol+U single point (20 atoms, 8 k-points, spin-polarised): 8 s on 4 vCPUs (Intel Xeon).", "PBEsol+U single point (20 atoms, 8 k-points, spin-polarised): 8 s on 16 vCPUs (Intel Xeon).", "PBEsol+U search for the lowest filling of the orbitals (20 atoms, 8 k-points, spin-polarised, light settings): 26 s on 4 vCPUs (Intel Xeon).", "HSE06 single point with band energies (20 atoms, 24 k-points, bands at 7 k-points, spin-polarised): 11 min on 16 vCPUs (Intel Xeon).", "Together these used 3.4 vCPU-hours."]}}